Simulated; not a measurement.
{"formula": "ZnInAlTe2Se2", "space_group": "C2", "property": "spin–orbit splittings at the band edges", "method": {"name": "r²SCAN with spin–orbit coupling", "program": "dft", "known_error": "In our tests on 11 semiconductors with no atom heavier than tellurium, r²SCAN's split-off energies were typically 5% under the measured ones (in Carrier and Wei, arXiv:cond-mat/0403409), while its gaps are usually too narrow, and its spin splittings have had only one test against measurement (Sakano et al., arXiv:1205.3005)."}, "notes": ["The bands, and so the gap, were made self-consistent with spin–orbit coupling, with no atom moved.", "Coordinates of k are in the reciprocal axes of the conventional cell.", "The remaining notes are on the crystal's structure and ground state.", "The gap in r²SCAN+rVV10 is typically 20 to 30% too narrow, by our tests.", "With spin–orbit coupling a gap in r²SCAN+rVV10 is usually too narrow, so it needn't be nearer the real one than the gap without."], "caution": "Some of these results are doubtful; see the notes after them.", "structure": {"cell": {"a": 8.168, "b": 11.757, "c": 5.835, "beta": 134.37}, "sites": [["Zn", "2a", 0, 0, 0], ["In", "2b", 0, 0.7366, 0.5], ["Al", "2a", 0, 0.5028, 0], ["Te", "4c", 0.2158, 0.3672, 0.4944], ["Se", "4c", 0.2385, 0.1186, 0.9668]], "relaxed_in": "r²SCAN+rVV10", "starting_structure": "a calculated one from the Open Quantum Materials Database"}, "values": {"r²SCAN_gap_without_the_coupling_eV": 1.53, "r²SCAN_gap_with_the_coupling_eV": 1.42, "valence_top_at": "near k = (0.01, 0, −0.01)", "conduction_bottom_at": "near k = (0.01, 0, −0.01)", "valence_spin_splitting_meV": 5, "valence_spin_splitting_coefficient_α_eV_Å": 0.45, "conduction_spin_splitting_meV": 0, "conduction_spin_splitting_coefficient_α_eV_Å": 0.11}, "ground_state": {"method": "r²SCAN+rVV10", "program": "dft", "energy_above_hull_meV_per_atom": 65, "magnetic_order": "none"}, "notes_on_the_results": {"notes": ["Without the coupling, the valence edge at Γ has three levels within 425 meV. With it, the second pair of levels there lies 333 meV lower than the first, and the third 855 meV lower. The closest fit to one threefold level has a split-off energy of 616 meV. That doesn't count as a value, since levels so far apart may be unrelated, and fit by chance.", "Without the coupling, the conduction edge isn't a threefold level that lies clear of the other bands, so it gets no split-off energy.", "Spins at the valence edge: the band's two branches lie 5.1 meV apart. The edge lies 0.007 Å⁻¹ from Γ, where time reversal makes them meet, and 1.4 meV higher than the band there. Near Γ they part by 2αk, with a linear coefficient α of 0.45 eV Å roughly along [3 0 −1] and next to nothing across it. The edge's offset is partly in a direction with less splitting, and parts the levels only as 0.006 Å⁻¹ would at the largest α. The spins keep mostly to one axis, along [1 0 2]. Their component along it makes up 99% of their squared length, with each direction of k weighted by its splitting squared. Rashba's pattern makes up 47% of the spins' squared length, with the same weights.", "Spins at the conduction edge: the band's two branches lie within 1 meV of each other. Near Γ they part by 2αk, with a linear coefficient α of 0.11 eV Å along [1 0 −1], 0.06 along [2 0 3], and next to nothing at right angles to both. The spins turn the opposite way to k as k goes round the point, in Dresselhaus's pattern. Their component along any one axis makes up at most 75% of their squared length, with each direction of k weighted by its splitting squared. Rashba's pattern makes up 6% of the spins' squared length, with the same weights."]}, "run_times": {"this_property": ["r²SCAN single point, 2 runs (7 atoms): 11 s (48 k-points) and 22 s (200 k-points) on 4 vCPUs (AMD EPYC).", "r²SCAN single point with band energies, 2 runs (7 atoms, 48 k-points): 12 s (bands at 27 k-points) and 22 s (bands at 109 k-points) on 4 vCPUs (AMD EPYC).", "r²SCAN+SOC single point with band energies (7 atoms, 48 k-points, with a search for the band edges over many further k-points): 31 s on 16 vCPUs (AMD EPYC).", "Together these used 13 vCPU-minutes."]}}